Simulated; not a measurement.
{"formula": "MgZrNi2Sb2", "space_group": "I-42d", "property": "electronic permittivity and Born charges", "method": {"name": "HSE06 perturbation theory, with the ions held, on the structure from r²SCAN", "program": "dft", "known_error": "In our tests of HSE06 on 19 crystals without moments, the electronic permittivity was typically 2% from the measured one, and at worst 35% too low."}, "notes": ["The structure's stability wasn't tested in HSE06.", "The values leave out spin–orbit coupling."], "caution": "Some of these results are doubtful; see the notes after them.", "values": {"electronic_permittivity": null, "refractive_index": null, "principal_refractive_indices": null, "birefringence": null, "reflectance_below_the_gap": null, "electronic_polarisability_Å3_per_formula_unit": null, "electronic_permittivity_tensor": null, "born_charges_e": null}, "structure": {"cell": {"a": 6.079, "c": 12.156}, "sites": [["Mg", "4a", 0, 0, 0], ["Zr", "4b", 0, 0, 0.5], ["Ni", "8d", 0.261, 0.25, 0.125], ["Sb", "8c", 0, 0, 0.2457]], "relaxed_in": "r²SCAN", "starting_structure": "a calculated one from the Open Quantum Materials Database"}, "ground_state": {"method": "r²SCAN", "program": "dft", "energy_above_hull_meV_per_atom": 0, "magnetic_order": "none"}, "notes_on_the_results": {"notes": ["The numbers that follow are only as calculated, and are too unsure to count as results. The response to a field didn't converge with the k-points of our usual mesh, and no finer one was run.", "Electronic permittivity ε∞, with the ions held: 16.11 in the plane of a and b and 15.69 along c, with a mean of 15.97. Well below the gap and above the vibrations, the mean gives a refractive index of 3.996, and the birefringence is 0.052, with the lower index for a field along c.", "Born charges in e, as means over directions: Mg +2.36, Zr +2.33, Ni −2.69 (principal values −3.15, −2.75 and −2.17), Sb +0.34 (principal values +0.17, +0.35 and +0.51).", "Where the gap without exact exchange is narrow or closed, as it is here, HSE06's electronic permittivity can be far off.", "The remaining notes are on the crystal's structure and ground state.", "Without spin–orbit coupling, a narrow gap in r²SCAN of a compound of Sb, Te, Hg or Tl can be too wide as well as too narrow."]}, "run_times": {"this_property": ["HSE06 single point (12 atoms, 32 k-points): 18 s on 16 vCPUs (AMD EPYC).", "HSE06 DFPT permittivity and Born charges with their ground state (12 atoms, 32 k-points): 21 min on 16 vCPUs (Intel Xeon).", "Together these used 5.8 vCPU-hours."]}}